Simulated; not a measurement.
{"formula": "InTe2", "space_group": "C2/m", "property": "shifts of the vibrations at Γ with pressure", "method": {"name": "harmonic modes at Γ, from force constants by displacements in r²SCAN+rVV10, in cells with 2% less and more volume, with the shape and atoms relaxed", "program": "The DFT code, with our own scripts for the modes and their slopes", "known_error": "In our only test on a metal, Sb, the slope was nearly twice the measured one, while in 14 insulators without moments, half of 62 measured slopes, all under 10 cm⁻¹ per GPa, were met within 0.4."}, "notes": ["A Grüneisen parameter is −d ln ν/d ln V, and a slope is that times the frequency over the bulk modulus, both at zero pressure and 0 K.", "A line whose frequency is imaginary or zero is given no shift.", "Under 50 cm⁻¹ neither a Grüneisen parameter nor a slope counts as a value, since a small error in the forces can change them much.", "In our tests, two codes' Grüneisen parameters differed by up to 0.15 for lines above 170 cm⁻¹, and mostly by up to 0.4 for those from 90 to 150, and none under 90 was compared. For a line near 90 cm⁻¹ that pressure softens fast, they were −5.9 and −4.4.", "The cell's angles change too, so the axes' changes needn't add up to the volume's.", "A negative frequency is an imaginary one.", "The k-points can move a metal's low modes far: in our tests a denser mesh raised one by half in one metal, and made a large imaginary one real in another.", "The values leave out spin–orbit coupling."], "caution": "Some of these results are doubtful; see the notes after them.", "values": {"highest_mode_slope_cm-1_per_GPa": null, "highest_mode_gruneisen_parameter": null, "least_gruneisen_parameter_of_modes_from_50_cm-1": null, "modes": [{"frequency_cm-1": -28, "symmetry": "Au", "allowed_in": "infrared", "gruneisen_parameter": null, "slope_cm-1_per_GPa": null, "kinetic_energy_and_motion": "Te 98%"}, {"frequency_cm-1": 28, "symmetry": "Ag", "allowed_in": "Raman", "gruneisen_parameter": null, "slope_cm-1_per_GPa": null, "kinetic_energy_and_motion": "Te 56%, In 44%"}, {"frequency_cm-1": 29, "symmetry": "Bg", "allowed_in": "Raman", "gruneisen_parameter": null, "slope_cm-1_per_GPa": null, "kinetic_energy_and_motion": "Te 61%, In 39%"}, {"frequency_cm-1": 53, "symmetry": "Bu", "allowed_in": "infrared", "gruneisen_parameter": null, "slope_cm-1_per_GPa": null, "kinetic_energy_and_motion": "Te 84%, In 16%"}, {"frequency_cm-1": 55, "symmetry": "Ag", "allowed_in": "Raman", "gruneisen_parameter": null, "slope_cm-1_per_GPa": null, "kinetic_energy_and_motion": "Te 63%, In 37%"}, {"frequency_cm-1": 70, "symmetry": "Bg", "allowed_in": "Raman", "gruneisen_parameter": null, "slope_cm-1_per_GPa": null, "kinetic_energy_and_motion": "Te 97%"}, {"frequency_cm-1": 103, "symmetry": "Ag", "allowed_in": "Raman", "gruneisen_parameter": null, "slope_cm-1_per_GPa": null, "kinetic_energy_and_motion": "Te 98%"}, {"frequency_cm-1": 107, "symmetry": "Bu", "allowed_in": "infrared", "gruneisen_parameter": null, "slope_cm-1_per_GPa": null, "kinetic_energy_and_motion": "Te 96%"}, {"frequency_cm-1": 120, "symmetry": "Au", "allowed_in": "infrared", "gruneisen_parameter": null, "slope_cm-1_per_GPa": null, "kinetic_energy_and_motion": "In 67%, Te 33%; stretches In–Te"}, {"frequency_cm-1": 130, "symmetry": "Bg", "allowed_in": "Raman", "gruneisen_parameter": null, "slope_cm-1_per_GPa": null, "kinetic_energy_and_motion": "In 58%, Te 42%; stretches In–Te"}, {"frequency_cm-1": 136, "symmetry": "Bu", "allowed_in": "infrared", "gruneisen_parameter": null, "slope_cm-1_per_GPa": null, "kinetic_energy_and_motion": "In 57%, Te 43%; stretches In–Te"}, {"frequency_cm-1": 141, "symmetry": "Ag", "allowed_in": "Raman", "gruneisen_parameter": null, "slope_cm-1_per_GPa": null, "kinetic_energy_and_motion": "In 52%, Te 48%; stretches In–Te"}, {"frequency_cm-1": 148, "symmetry": "Bu", "allowed_in": "infrared", "gruneisen_parameter": null, "slope_cm-1_per_GPa": null, "kinetic_energy_and_motion": "In 61%, Te 39%; stretches In–Te"}, {"frequency_cm-1": 151, "symmetry": "Ag", "allowed_in": "Raman", "gruneisen_parameter": null, "slope_cm-1_per_GPa": null, "kinetic_energy_and_motion": "In 64%, Te 36%; stretches In–Te"}, {"frequency_cm-1": 177, "symmetry": "Ag", "allowed_in": "Raman", "gruneisen_parameter": null, "slope_cm-1_per_GPa": null, "kinetic_energy_and_motion": "Te 98%; stretches Te–Te"}], "bulk_modulus_GPa": 25, "percent_change_of_axes_for_1_percent_of_volume": {"a": 0.27, "b": 0.12, "c": 0.61}}, "structure": {"cell": {"a": 7.838, "b": 4.217, "c": 11.866, "beta": 94.67}, "sites": [["In", "4i", 0.0116, 0, 0.2472], ["Te", "4i", 0.3199, 0, 0.874], ["Te", "4i", 0.3913, 0, 0.4034]], "relaxed_in": "r²SCAN+rVV10", "starting_structure": "a calculated one from the Alexandria database"}, "ground_state": {"method": "r²SCAN+rVV10", "program": "dft", "energy_above_hull_meV_per_atom": 81, "magnetic_order": "none"}, "notes_on_the_results": {"notes": ["If it's really a metal, free electrons largely hide the infrared lines.", "An imaginary frequency means that in r²SCAN+rVV10 the crystal would distort along that vibration. Moving the atoms along the vibration at 28i cm⁻¹ would lower the space group to C2.", "No shift counts as a value, since the structure is unstable as calculated.", "Its harmonic spectrum, by frozen waves, has a mode of 26i cm⁻¹ at Γ, so the crystal may distort at 0 K, and all of this is for the undistorted structure.", "The remaining notes are on the crystal's structure and ground state.", "The ground state's bands, in r²SCAN+rVV10, touch or overlap only slightly, and that functional can close a real gap."]}, "run_times": {"this_property": ["r²SCAN+rVV10 relaxation in a fixed cell, 9 runs (6 atoms, 540 k-points): from 16 s (1 step) to 58 s (6 steps) on 16 vCPUs (Intel Xeon), summing to 5.3 min.", "r²SCAN+rVV10 finite-difference Γ-point phonons with their ground state, 3 runs (6 atoms, 540 k-points): 6.7 to 9.3 min each on 16 vCPUs (Intel Xeon), summing to 24 min.", "Together these used 7.8 vCPU-hours."]}}